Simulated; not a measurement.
{"fragment": "NH3", "formula": "H3N", "covered_by": "NH*, 12 in the cell, or 8.9 a nm²", "face": "Ru(10-15)", "about": "Part of a network of reactions for the thermal atomic layer deposition of Ru on itself. The slab was cut from the crystal at rev-vdW-DF2's lattice (a = 2.711, c = 4.276 Å), and is 7.2 Å thick, with its lowest 50% of atoms held. It has narrow (0001) terraces, between steps of both close-packed sorts. In rev-vdW-DF2's tests of this slab with Cl, CO and an adatom, a finer k-mesh than the energies' moved an energy of adsorption by up to 0.01 eV (0.6%), a wider cell (where the site was the same) by 0.01 eV (0.6%), and more held layers by 0.13 eV (7.0%), where the percentages are of those energies' mean size.", "method": "Plane-wave PAW DFT in our DFT code. rev-vdW-DF2 made the structures and vibrations, from starts that learned potentials proposed, and r²SCAN+rVV10, optB88-vdW and RPBE are single points on those structures. optB88-vdW is close kin to rev-vdW-DF2, so their agreement shows little. RPBE has no dispersion, so it binds large fragments too weakly, to the slab and to each other. A star marks what is adsorbed. Energies are electronic, with no zero-point energy unless they say so. PET-MAD ran with D3 dispersion. The slab is Ru80, with its lowest 40 atoms held, in a cell of 1.35 nm² by 25 Å, with a dipole correction. Its k-mesh is 2×2 shifted for structures and 3×3 for energies, which are extrapolated from a Gaussian smearing of 0.2 eV. Each energy had a search for lower electronic states. rev-vdW-DF2's also tested for a magnet, and the other methods have spin only where it found one. In a bond or a structure the slab's atoms are marked (s) and the layer's (l), and z is from the slab's highest atom under the layer alone. Atoms count as bonded within 1.22 times the sum of their covalent radii plus 0.1 Å, and hollows of different stacking aren't told apart. Wavenumbers are with the slab held still, so by the reduced mass the stretch of a bond to one of its atoms is too low, by up to about half where that atom is much the lighter. The layer is held still too, so the stretch of a heavy atom's bond to one of its light atoms can be several times too low. The layer's copies are spectators, and whatever the equation names is added to them. Every structure has that same count, which stay whole on the slab but are arranged anew, and its energy is taken against the layer alone, as its own search arranged it, which needn't be the lowest way. What is added can squeeze the spectators into the rest of a small cell, which can cost more than on a wide face at this coverage. Only a metal atom that is added, bare or in a complex, may bond to spectators, and not if one of its ligands is their like. Any other bond to one counts as another species, and so as another step. Whether such a layer would form, or last at a process's temperature, isn't tested here.", "the_layer_alone_in_rev-vdW-DF2": {"copies_by_their_bonds": {"N to 3 Ru": 8, "N to 4 Ru": 2, "N to 2 Ru": 2}}, "known_errors": ["Against 9 binding energies of H, O and small molecules on Ru, Rh and Ir, derived from measurements, the mean absolute error was 0.33 eV (29% of the mean size) in rev-vdW-DF2, 0.49 (43%) in r²SCAN+rVV10, 0.33 (29%) in optB88-vdW and 0.29 (25%) in RPBE. In rev-vdW-DF2, all of them were too strong. RPBE's error is mostly that of NH₃ and two alkanes, which it binds too weakly or not at all. In rev-vdW-DF2, 7 differences between them of over 0.2 eV (0.61 on average) were 25% off, and 100% had the right sign. So rev-vdW-DF2 missed our pass mark (0.2 eV and 25%, with differences under 50% off and 85% right in sign). Trends between faces are barely tested. No measured case had a halogen, a precursor or a large ligand, or was on Mo or a compound.", "That check is of clean faces. Among spectators only two values were checked, water's binding among O on Ru and CO's barrier to burning among O on Rh (with 0.44 of a layer, against the measured 0.5), and the mean absolute error was 0.18 eV (20% of the mean size) in rev-vdW-DF2, 0.33 (37%) in r²SCAN+rVV10, 0.18 (21%) in optB88-vdW and 0.27 (30%) in RPBE. These are too few for a pass.", "A lower arrangement may exist. A fragment that is no step's reactant has seldom had such a start.", "Of 161 random states and tops on covered faces, a search twice as long from another seed found one lower by over 0.1 eV for 29 (18%), by 1.12 eV at most, and only a higher one for 25. It found one for 1 of the 2 that had none.", "In 14 random cases with no spin in the narrower cells, VASP's r²SCAN+rVV10 gave the saddles' heights over their two ends within 0.008 eV of this program's on average (1.0% of their mean size), and 0.04 eV at worst."], "search": "The learned potential PET-MAD relaxed 64 starts, and then 32 changes to the lowest. Some were set aside, as two spectators came within bonding distance (1 start). Another learned potential relaxed the lowest again. DFT relaxed 5 of the proposed structures.", "reaction": "NH3(g) → NH3*", "its_energy_eV": {"covered": {"rev-vdW-DF2": -0.88, "r²SCAN+rVV10": -1.04, "optB88-vdW": -0.85, "RPBE": 0.0, "range": "1.04 eV, 150% of their mean size (0.19 eV without RPBE)", "signs": "too near zero to tell"}, "clean": {"rev-vdW-DF2": -1.35, "r²SCAN+rVV10": -1.48, "optB88-vdW": -1.33, "RPBE": -0.85}}, "rise_from_the_clean_face_eV": {"rev-vdW-DF2": 0.46, "r²SCAN+rVV10": 0.44, "optB88-vdW": 0.48, "RPBE": 0.85, "range": "0.41 eV, 74% of their mean size (0.04 eV without RPBE)", "signs": "agree"}, "in_rev-vdW-DF2": {"bonded": "N to 1 Ru", "bonded_on_the_clean_face": "N to 1 Ru", "bonds_to_the_slab_Å": {"N1–Ru(s)": [2.2]}, "own_bonds_Å": {"N1–H2": 1.03, "N1–H3": 1.02, "N1–H4": 1.03}, "bader_charge_e": 0.12, "bader_charges_e": {"N1": -1.03, "H2": 0.38, "H3": 0.36, "H4": 0.42}, "work_function_eV": {"the_layer_alone": 3.42, "with_it": 3.36}, "wavenumbers_cm-1": "167 228 283 347 623 672 1154 1561 1580 3192 3334 3403", "to_the_nearest_spectators_Å": ["H4–N(l) 2.15", "H2–N(l) 2.60", "N1–N(l) 3.13"], "structure_Å": "N1 0.00 0.00 1.10; H2 0.56 -0.84 1.27; H3 -0.82 -0.01 1.71; H4 0.61 0.81 1.31; Ru(s) -0.71 -0.02 -0.99; N(l) 2.56 1.70 1.36; N(l) 1.34 -3.06 0.14; N(l) -1.46 -2.75 0.74"}, "run_times": ["a search for a fragment's layers with the learned potential PET-MAD (128 atoms): 2,091 s on 16 vCPUs (AMD EPYC).", "anneals by molecular dynamics, and relaxations with a learned potential, and not DFT (104 atoms): 143 s on one shared H100.", "relaxations with a learned potential, and not DFT, 2 runs (104 to 108 atoms): 1 to 2 s each on one shared H100.", "rev-vdW-DF2 relaxation of a slab in our DFT code, 9 runs (104 to 108 atoms): 121 to 512 s each on 16 vCPUs (AMD EPYC, Intel Xeon).", "rev-vdW-DF2 single point on a slab in our DFT code, with a search for lower electronic states, 4 runs (104 to 108 atoms): 29 to 543 s each on 16 vCPUs (AMD EPYC).", "a search for a fragment's poses with the learned potential PET-MAD (84 atoms): 68 s on 16 vCPUs (AMD EPYC).", "a search for a fragment's poses among spectators with the learned potential PET-MAD (108 atoms): 180 s on 16 vCPUs (AMD EPYC).", "r²SCAN+rVV10 single point on a slab in our DFT code, with a search for lower electronic states, 2 runs (104 to 108 atoms): 443 to 523 s each on 16 vCPUs (Intel Xeon).", "optB88-vdW single point on a slab in our DFT code, with a search for lower electronic states, 2 runs (104 to 108 atoms): 78 to 99 s each on 16 vCPUs (AMD EPYC, Intel Xeon).", "RPBE single point on a slab in our DFT code, with a search for lower electronic states, 2 runs (104 to 108 atoms): 136 to 292 s each on 16 vCPUs (Intel Xeon).", "rev-vdW-DF2 force constants of an adsorbate by finite differences in our DFT code (108 atoms): 506 s on 16 vCPUs (AMD EPYC)."]}